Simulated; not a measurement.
{"formula": "Na6CdCl8", "space_group": "Fm-3m", "property": "point defect", "of": {"defect": "Cd vacancy"}, "method": {"name": "HSE06 supercell at one k-point, with the atoms held where r²SCAN left them after a search in PBEsol, and corrected for its size", "program": "VASP 6.6.1, with our DFT code for the band gap and the permittivities, and pydefect 0.10.1 for the correction", "known_error": "This sort of defect wasn't checked systematically, but donors' levels deeper than 0.1 eV were 0.3 eV from measured ones on average, and anion vacancies' 0.5 eV; it binds localised holes less deeply than our study in r²SCAN, by up to 2 eV in the widest gaps."}, "notes": ["At a charge of 0 or above, the vacancy's holes can bond the anions around it in many ways. So further starting structures brought those anions together, or moved one towards the empty site. The most promising new structures, if any, were also relaxed in r²SCAN, and count where it finds them clearly lower. A still lower one isn't ruled out.", "Only the nearest neighbours are listed, so longer bonds may be left out.", "The remaining notes are on the crystal's structure and ground state.", "The gap of a halide in r²SCAN is typically 25 to 35% too narrow, by our tests."], "caution": "Some of these results are doubtful; see the notes after them.", "values": {"host_band_gap_eV": 5.6, "stable_charges": null, "transition_levels": [{"charges": "+1/0", "above_valence_band_eV": null, "below_conduction_band_eV": null}, {"charges": "0/-2", "above_valence_band_eV": null, "below_conduction_band_eV": null}]}, "structure": {"cell": {"a": 11.217}, "sites": [["Na", "24d", 0, 0.25, 0.25], ["Cd", "4a", 0, 0, 0], ["Cl", "8c", 0.25, 0.25, 0.25], ["Cl", "24e", 0.2361, 0, 0]], "relaxed_in": "r²SCAN", "starting_structure": "a calculated one from the Materials Project"}, "ground_state": {"method": "r²SCAN", "program": "our DFT code", "energy_above_hull_meV_per_atom": 0, "magnetic_order": "none"}, "notes_on_the_results": {"notes": ["Charges from +4 to −2 were calculated, in a supercell of 60 atoms whose images lie 11.2 Å apart. There, at one mean-value k-point, away from Γ, VASP relaxed 39 defect structures with PBEsol, and then, with r²SCAN, the best at each charge that the defect held. A relaxation stops, often at its first step in the second functional, once it is predicted to gain under 4 meV more in the first or 8 meV in the second, and that gain is counted. One that runs out of steps may have up to 50 meV left. The size correction (after Kumagai and Oba) uses a static permittivity of 5.4.", "VASP then ran HSE06 on five of the defect's structures and on the perfect cell, with the atoms held. Those are the states that were stable in r²SCAN or might become so, and the hybrid hasn't tested any other charge. The valence-band top is the perfect cell's highest level, moved by r²SCAN's step from its k-point to the true top, and the gap of 5.6 eV is HSE06's by our DFT code.", "The study in r²SCAN has these doubts. The closed shell at a charge of 0 came out unstable beside a stable open one, from whose structure it wasn't started. So a lower form or spin of it may have been missed, and its energy and levels aren't settled. With the Fermi level at the conduction-band bottom, Na on Cd's site and a distant vacancy of Na together cost 1.1 eV less, so there this vacancy may turn into such a pair. By this method a hole also traps itself in the perfect crystal, by 0.76 eV, so no more than the rest of its depth binds it to the defect. The hybrid ran only on its structures, so a level beside a charge of 0 isn't settled here either.", "As the Fermi level rises through the gap, the defect's charge seems to go from +1 to 0, then −2. (+1/0) isn't settled, and came out 0.71 eV above the valence-band top and 4.89 eV below the conduction-band bottom. (0/−2) isn't settled, and came out 1.84 eV above the valence-band top and 3.75 eV below the conduction-band bottom. It takes more than one electron at once (negative U), and there the charge −1 lies 0.13 eV higher.", "Counting from the valence-band top, the study from r²SCAN's energies, in the same gap, has (+1/−1) unsettled at 0.79 eV; (−1/−2) at 2.85 eV. That study's energy at a charge of −1 isn't plain r²SCAN's, whose self-interaction tends to spread a carrier. The trapped hole's energy is taken from its orbital, as calculated in the same structure without that carrier. Not all of that study's levels are settled.", "At a charge of −2, its 6 nearest Cl (at first 2.65 Å away) move about 0.3 Å outwards. At a charge of 0, one Cl atom nearby moves 2.2 Å, into the empty site, and then has 2 Cl at 2.30 Å. At a charge of +1, with one unpaired electron and 98% of the atoms' spin on three Cl, one Cl atom nearby moves 2.4 Å, into the empty site, and then has 2 Cl at 2.28 Å.", "With self-interaction taken out, the study in r²SCAN traps a hole 2.85 eV from the valence-band top, at a charge of −1. Methods can differ by half an eV or more on such a carrier, even on one structure.", "HSE06 often makes so wide a gap too narrow, by a few tenths of an eV or, in the widest, by over 2 eV, so levels may lie further from one edge or both than is given, and one just inside the true gap may be missed."]}, "run_times": {"this_property": ["Our DFT code, r²SCAN single point (15 atoms, 3×3×3 k-mesh): 8 s on 4 vCPUs (AMD EPYC).", "Our DFT code, HSE06 single point (15 atoms, 16 k-points): 18 s on 16 vCPUs (AMD EPYC).", "Our DFT code, r²SCAN single point with band energies (15 atoms, 4×4×4 k-mesh, bands at 4 k-points): 8 s on 4 vCPUs (AMD EPYC).", "Our DFT code, r²SCAN DFPT Γ-point phonons, permittivity and Born charges with their ground state (15 atoms, 3×3×3 k-mesh, further k-points of its own for the field's response): 25 s on 16 vCPUs (AMD EPYC).", "pydefect, finite-size charge corrections, 44 runs: 2 to 4 s each on 4 vCPUs, summing to 1.8 min.", "Its runs, timed or not, include those on the perfect crystal, and the semilocal search for the defect's structures."]}}